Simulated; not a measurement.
{"formula": "Mg3Al2Si3O12", "space_group": "Ia-3d", "property": "the elastic constants, and the bulk, shear and Young's moduli", "method": {"name": "small strains, starting from the crystal as relaxed in revPBE", "program": "our DFT code", "run_in": "revPBE", "as_run": ["Our DFT code strained the relaxed crystal, in revPBE."], "in_general": "The cell is strained slightly along each independent direction, its atoms are relaxed, and the elastic constants are read from the stresses, in the ground state's own method and magnetic order. The moduli are Hill's means for a dense polycrystal at 0 K. They say how a perfect crystal gives at first, and nothing of when it yields or breaks. Our DFT code, VASP or ABINIT gives the forces and stresses, and our own scripts fit the constants to them. Outside our DFT code they also relax the atoms, and they correct VASP's stress for its cutoff."}, "notes": ["Our DFT code strained the relaxed crystal, in revPBE."], "values": {"bulk_modulus_in_GPa": 147, "shear_modulus_in_GPa": 78, "Young's_modulus_in_GPa": 199}, "structure": {"cell": {"a": 11.65}, "sites": [["Mg", "24c", 0.125, 0, 0.25], ["Al", "16a", 0, 0, 0], ["Si", "24d", 0.375, 0, 0.25], ["O", "96h", 0.0327, 0.5495, 0.3465]], "relaxed_in": "revPBE", "starting_structure": "a measured one from the Crystallography Open Database"}, "notes_on_the_results": {"notes": ["Elastic constants in GPa (atoms relaxed under strains of about 1%): C₁₁ = 253, C₁₂ = 94.6, C₄₄ = 77.0.", "A polycrystal, by Hill's mean: bulk modulus 147 GPa, shear modulus 77.9 GPa, Young's modulus 199 GPa, Poisson's ratio 0.28."]}, "run_times": {"this_calculation": ["Our DFT code, revPBE relaxation in a fixed cell for the elastic constants, 3 runs (80 atoms, 3×3×3 k-mesh): from 7 s (1 step) to 45 s (6 steps) on 16 vCPUs (AMD EPYC), summing to 81 s."]}}